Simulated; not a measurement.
{"formula": "NdMgGa", "space_group": "P-62m", "property": "surface energy and work function", "of": {"face": "(1 0 -1 0)", "terminations": ["Mg, with Ga at 0.59 Å beneath it as cut", "NdMgGa, with Mg at 1.56 Å beneath it as cut"]}, "method": {"name": "r²SCAN on a slab", "program": "our DFT code", "known_error": "In our r²SCAN tests, work functions were 0.2 eV too low on average and up to 0.7 (37 faces of 16 crystals), and five elements' mean surface energies within 21% of measurement; compounds' are untested."}, "notes": ["The surface stress is rough: in our test on one face of a metal, it went from 0.8 to 1.9 N/m with the mesh and the thickness.", "The cut breaks 11.8 Nd–Mg (3.55 Å), 8.9 Mg–Ga (2.88 to 2.90 Å), 8.9 Nd–Ga (3.15 to 3.18 Å), 5.9 Mg–Mg (3.13 Å) and 5.9 Nd–Nd (3.86 Å) bonds per nm², for the two new faces together.", "The slab's two sides differ, so its energy and stress are their means, and any pair of numbers is in the order of the terminations.", "The slab is bare and stoichiometric. A learned potential (PET-OMat) chose its cut and starting positions, from which r²SCAN relaxed it, with its middle held. A reconstruction may have been missed, and no other thickness was tried.", "The remaining notes are on the crystal's structure and ground state.", "Nd is calculated as trivalent, with its 4f electrons held in the core, so their moment and levels are left out. Its PAW file is pslibrary's, regenerated with an added f projector that was set by agreement with VASP."], "structure": {"cell": {"a": 7.453, "c": 4.531}, "sites": [["Nd", "3f", 0.423, 0, 0], ["Mg", "3g", 0.7579, 0, 0.5], ["Ga", "1a", 0, 0, 0], ["Ga", "2d", "1/3", "2/3", 0.5]], "relaxed_in": "r²SCAN", "starting_structure": "a measured one from the Crystallography Open Database", "slab": {"atoms": 18, "thickness_A": 12.9, "surface_cell": {"a": 4.53, "b": 7.45, "gamma": 90.0}}}, "values": {"mean_surface_energy_J_per_m2": 1.26, "work_function_eV": [3.74, 3.21], "mean_tensile_surface_stress_averaged_over_directions_N_per_m": 0.5, "outer_atoms_move_out_from_slab_middle_A": [{"Mg": 0.0}, {"Mg": -0.11, "Nd": -0.11, "Ga": -0.13}]}, "ground_state": {"method": "r²SCAN", "program": "our DFT code", "energy_above_hull_meV_per_atom": 0, "magnetic_order_without_4f_moments": "none"}, "notes_on_the_results": {"notes": ["Another cut of this face gives 1.26 J/m², as the mean of its two sides.", "Another cut of this face gives 1.25 J/m²."]}, "run_times": {"this_property": ["The learned potential PET-OMat, first guess at the structure, which DFT may not use (9 atoms): 6 s on 4 vCPUs (AMD EPYC).", "The learned potential PET-OMat, screening and relaxations of candidate slabs, 3 runs (at most 112 atoms): from 23 s (1 face) to 3.0 min (11 faces) on 16 vCPUs, summing to 4.2 min.", "Our DFT code, r²SCAN relaxation in a fixed cell, 5 runs (cell with vacuum): from 12 s (18 atoms, 40 k-points, 4 steps) to 1.8 min (36 atoms, 25 k-points, 4 steps) on 16 vCPUs, summing to 4.8 min.", "Our DFT code, r²SCAN single point, 5 runs (cell with vacuum): from 18 s (18 atoms, 96 k-points) to 3.1 min (36 atoms, 49 k-points) on 16 vCPUs, summing to 6.3 min.", "Our DFT code, r²SCAN single point, 3 runs (9 atoms): from 49 s (960 k-points) to 3.1 min (1,127 k-points) on 4 vCPUs (Intel Xeon), summing to 7.0 min.", "Together these used 4.6 vCPU-hours.", "These runs were for 5 cuts of its faces together."]}}